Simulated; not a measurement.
{"formula": "Y4CoNi3", "space_group": "Pmm2", "property": "magnetic ground state among collinear orders", "method": {"name": "r²SCAN", "program": "dft", "known_error": "On metals of V to Ni other than oxides and halides in our tests, it told rightly whether a magnet has a net moment or is an antiferromagnet in 82 of 96, made strong magnets' net moments 14% too large on average, and gave moments to 13 of 22 that have no magnetic order. Its competing phases and elements may have used any of our builds. Put on one zero, their energies agreed within 0.13 meV per atom in nine of ten, but about one magnetic run in fifty ended in another state."}, "notes": ["The moments are spins alone, and a site's is that within a sphere whose radius is about 0.4 of its atom's shortest bond.", "A label such as Y1 counts that element's sites, in the structure's order.", "r²SCAN puts the magnetic metals Cr, Fe and Co too low in energy beside many of their compounds, so one that has been made can seem unstable, most of all where that element is among its competing phases.", "Plain r²SCAN's moments in the antiferromagnetic metals that we tested were about right where the measured ones are large, but 1 to 2 μB too high where those are about 2 μB or less. Plain r²SCAN also gives moments, small or large, to many metals that have no magnetic order."], "caution": "Some of these results are doubtful; see the notes after them.", "values": {"magnetic_order": "antiferromagnetic", "kind_of_order_is_decided_in_this_method": true, "net_moment_μB_per_formula_unit": 0.0, "site_moments_μB": {"Y1": [0.04, -0.04], "Y3": [0.06, -0.06], "Y4": [0.15, -0.15], "Co": [1.52, -1.52], "Ni1": [0.18, -0.18], "Ni3": [0.04, -0.04]}, "list_of_orders": [{"order": "spins opposed in none of the Co–Co pairs at 3.85 Å, none at 3.95 Å and half at 10.72 Å", "energy_meV_per_magnetic_atom": -3.9}, {"order": "the ground state's order (spins opposed in none of the Co–Co pairs at 3.85 Å, none at 3.95 Å and all at 10.72 Å)", "energy_meV_per_magnetic_atom": -3.4}, {"order": "parallel spins", "energy_meV_per_magnetic_atom": 0}, {"order": "spins opposed in half of the Co–Co pairs at 3.85 Å, none at 3.95 Å and none at 10.72 Å", "energy_meV_per_magnetic_atom": 29}, {"order": "spins opposed in all of the Co–Co pairs at 3.85 Å, none at 3.95 Å and none at 10.72 Å", "energy_meV_per_magnetic_atom": 39}]}, "structure": {"cell": {"a": 3.838, "b": 3.944, "c": 10.788}, "sites": [["Y", "1a", 0, 0, 0], ["Y", "1b", 0, 0.5, 0.2755], ["Y", "1c", 0.5, 0, 0.4954], ["Y", "1d", 0.5, 0.5, 0.7811], ["Co", "1a", 0, 0, 0.6979], ["Ni", "1b", 0, 0.5, 0.5695], ["Ni", "1c", 0.5, 0, 0.2056], ["Ni", "1d", 0.5, 0.5, 0.0724]], "relaxed_in": "r²SCAN", "starting_structure": "a calculated one from the Alexandria database"}, "ground_state": {"method": "r²SCAN", "program": "dft", "energy_above_hull_meV_per_atom": 28}, "notes_on_the_results": {"notes": ["By their coarse meshes of k-points, the list's energies can be several meV off.", "Spins are parallel out to 8.77 Å, and opposed in all of the Co–Co pairs at 10.79 Å and in none at 11.01 Å. The spins form alternating (001) layers, 10.8 Å apart.", "This is the lowest state found from 11 collinear starts. The list's distances and energies, per Co, are from rougher runs with fewer k-points, on the structure relaxed from parallel spins. With the two compared states relaxed and with the full k-points, this state lies 5.3 meV per Co below parallel spins. The order that is lowest in the list ends 1.0 meV per Co above this one. The list leaves out further states, from +50 up."]}}